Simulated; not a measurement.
{"formula": "HoN", "space_group": "Fm-3m", "property": "elastic stiffness", "method": {"name": "r²SCAN, from the stresses under strains of about 1% with the atoms relaxed, at 0 K", "program": "our DFT code", "known_error": "In our tests of r²SCAN on semiconductors and insulators without moments, the bulk modulus was typically 6% from the measured one (167 crystals), and the shear modulus 4%, mostly too high (57)."}, "notes": ["The constants are the independent ones, in Voigt's notation.", "The first three moduli are a polycrystal's, as Hill's means of Reuss's and Voigt's bounds, and they give the sound speeds and the Debye temperature. The hydrostatic bulk modulus is a single crystal's, in the limit of zero pressure. The minimum conductivity is Cahill's estimate of what vibrations alone would carry in the same solid fully disordered, at high temperature, and isn't the crystal's.", "An elastically stable crystal can still have unstable vibrations.", "With 4f held in the core, any softening from those electrons' order or their response to a strain is left out. In our tests on 19 such crystals of trivalent lanthanides, eight of them elements, the bulk modulus was typically 4% from the measured one.", "The remaining notes are on the crystal's structure and ground state.", "Ho is calculated as trivalent, with its 4f electrons held in the core, so their moment and levels are left out. Its PAW file is pslibrary's, regenerated with an added f projector that was set by agreement with VASP."], "caution": "The crystal's structure or ground state is in some doubt; see the notes after the results.", "values": {"bulk_modulus_GPa": 179, "shear_modulus_GPa": 139, "young_modulus_GPa": 332, "poisson_ratio": 0.19, "elastically_stable": true, "elastic_constants_GPa": {"C11": 370, "C12": 84.0, "C44": 136}, "density_g_per_cm3": 10.4, "hydrostatic_bulk_modulus_GPa": 179, "bulk_modulus_bounds_GPa": [179, 179], "shear_modulus_bounds_GPa": [139, 139], "universal_anisotropy_index": 0.0, "bulk_over_shear_modulus": 1.29, "young_moduli_along_x_y_z_GPa": [339, 339, 339], "linear_compressibilities_along_x_y_z_per_TPa": [1.86, 1.86, 1.86], "longitudinal_sound_speed_km_per_s": 5.92, "transverse_sound_speed_km_per_s": 3.66, "mean_sound_speed_km_per_s": 4.03, "debye_temperature_K": 495, "minimum_lattice_thermal_conductivity_W_per_m_K": 1.3}, "measured": ["Measured: density 10.19 g/cm³ (X-ray density).", "Measured: density 10.26 g/cm³ (NaCl type)."], "structure": {"cell": {"a": 4.852}, "sites": [["Ho", "4a", 0, 0, 0], ["N", "4b", 0.5, 0.5, 0.5]], "relaxed_in": "r²SCAN", "starting_structure": "a measured one from the Crystallography Open Database"}, "ground_state": {"method": "r²SCAN", "program": "our DFT code", "energy_above_hull_meV_per_atom": 0, "magnetic_order_without_4f_moments": "none"}, "notes_on_the_results": {"notes": ["The remaining notes are on the crystal's structure and ground state.", "In r²SCAN, a gap as narrow as this crystal's is often half the real one, or less."]}, "run_times": {"this_property": ["Our DFT code, r²SCAN relaxation in a fixed cell for the elastic constants, 2 runs (2 atoms, 24×24×24 k-mesh, 1 step): 10 to 11 s each on 16 vCPUs (AMD EPYC)."]}}